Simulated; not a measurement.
{"formula": "LaTe", "space_group": "P6_3/mmc", "property": "magnetic ground state among collinear orders", "method": {"name": "r²SCAN+rVV10", "program": "dft", "known_error": "On metals with no moment on V to Ni or in an f shell in our tests, it told rightly whether a magnet has a net moment or is an antiferromagnet in 4 of 7, gave moments to 7 of 18 that have no magnetic order, and made weak magnets' moments several times too large. Its competing phases and elements may have used any of our builds. Put on one zero, their energies agreed within 0.13 meV per atom in nine of ten, but about one magnetic run in fifty ended in another state."}, "notes": ["The moments are spins alone, and a site's is that within a sphere whose radius is about 0.4 of its atom's shortest bond.", "The values with spin–orbit coupling rest on a further run, with no atom moved and the spins started along c. All the others leave it out."], "caution": "Some of these results are doubtful; see the notes after them.", "structure": {"cell": {"a": 4.398, "c": 8.098}, "sites": [["La", "2c", "1/3", "2/3", 0.25], ["Te", "2a", 0, 0, 0]], "relaxed_in": "r²SCAN+rVV10", "starting_structure": "a calculated one from the Alexandria database"}, "values": {"magnetic_order": "antiferromagnetic", "kind_of_order_is_decided_in_this_method": true, "net_moment_μB_per_formula_unit": 0.0, "site_moments_μB": {"La": [0.2, -0.2]}, "with_spin_orbit": {"sizes_of_spin_moments_μB": {"La": 0.2}}, "without_it_on_the_same_k_points": {"sizes_of_spin_moments_μB": {"La": 0.2}}, "list_of_orders": [{"order": "the ground state's order (spins opposed in all of the La–La pairs at 4.72 Å and all at 6.48 Å)", "energy_meV_per_magnetic_atom": -12.8}, {"order": "no moments", "energy_meV_per_magnetic_atom": 0}]}, "ground_state": {"method": "r²SCAN+rVV10", "program": "dft", "energy_above_hull_meV_per_atom": 44}, "notes_on_the_results": {"notes": ["By their coarse meshes of k-points, the list's energies can be several meV off.", "The crystal lies 44 meV per atom above another structure of this formula, a measured one (COD 4344351) in space group Fm-3m.", "Spins are parallel out to 4.40 Å, and opposed in all of the La–La pairs at 4.78 Å and in all at 6.49 Å. The spins form alternating (001) layers, 4.0 Å apart. The pairs that Te bridges at over 140° are La–Te–La at 6.49 Å (180°), all opposed. Only some starts reach its moments, and DFT often gives such a metal moments that the real one lacks, so this one's may not be real.", "This is the lowest state found from eight collinear starts. The list's distances and energies, per La, are from rougher runs with fewer k-points, on the structure relaxed from parallel spins. With the two compared states relaxed and with the full k-points, this state lies 17.9 meV per La below the state without moments."]}}